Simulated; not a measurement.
{"formula": "Ti4Mo5", "space_group": "C2/m", "property": "relaxed structure and formation energy", "method": {"name": "r²SCAN", "program": "dft", "known_error": "On alloys and other crystals with few anions or none in our tests, it missed measured formation enthalpies by 0.05 eV per atom and volumes by 1.5% on average. Its competing phases and elements may have used any of our builds. Put on one zero, their energies agreed within 0.13 meV per atom in nine of ten, but about one magnetic run in fifty ended in another state."}, "notes": ["A learned potential took the relaxation's first steps, and DFT finished it. No distortion of lower symmetry was looked for, except any that an order of spins or orbitals brings, so the crystal may be unstable against one.", "The hull is built from a list of measured and predicted phases of these elements, in the same method. Most of those were relaxed by a learned potential and then loosely by DFT, which in a few left the potential's cell as it was.", "In our tests the cohesive energies of 22 transition metals missed by 0.4 eV per atom on average, and a compound carries its elements' errors in proportion.", "The states at the Fermi level are averaged over about 0.1 eV.", "A label such as Ti1 counts that element's sites, in the structure's order.", "The formation energy is relative to ω-Ti (lower in r²SCAN than its usual form) and bcc Mo.", "Our list of phases has no other structure of this formula, so none was compared."], "structure": {"cell": {"a": 9.587, "b": 4.45, "c": 8.243, "beta": 125.77}, "sites": [["Ti", "4i", 0.3224, 0, 0.3327], ["Ti", "4i", 0.4385, 0, 0.7766], ["Mo", "2a", 0, 0, 0], ["Mo", "4i", 0.0975, 0, 0.4394], ["Mo", "4i", 0.2153, 0, 0.8936]], "relaxed_in": "r²SCAN", "before_relaxation": {"source": "a guess, made by putting other elements into another crystal's structure, and relaxing or resizing it with learned potentials", "space_group": "C2/m", "cell": {"a": 9.62, "b": 4.473, "c": 8.285, "beta": 125.44}, "sites": [["Ti", "4i", 0.3207, 0, 0.3324], ["Ti", "4i", 0.4374, 0, 0.7777], ["Mo", "2a", 0, 0, 0], ["Mo", "4i", 0.0976, 0, 0.4405], ["Mo", "4i", 0.2128, 0, 0.8937]]}}, "values": {"formation_energy_eV_per_atom": -0.121, "energy_above_hull_meV_per_atom": 7, "cohesive_energy_eV_per_atom": 5.33, "band_gap_eV": 0.0, "states_at_fermi_level_per_eV_per_atom": 1.05, "unenhanced_sommerfeld_coefficient_mJ_per_K2_per_mol_of_atoms": 2.48, "density_g_per_cm3": 7.81, "volume_Å3_per_atom": 15.85, "magnetic_order": "none", "dimensions_of_bonding": 3, "is_polar": false, "nearest_neighbours_Å": {"Mo–Mo": 2.58, "Ti–Mo": 2.68}, "neighbours": {"Ti1": "9 Mo (6 at 2.68 to 2.79 and 3 at 3.13 to 3.16 Å) and 5 Ti at 2.87 to 3.14 Å", "Ti2": "9 Mo at 2.72 to 3.15 Å and 5 Ti (1 at 2.91, 2 at 3.06 and 2 at 3.14 Å)", "Mo1": "8 Mo (2 at 2.67, 2 at 3.17 and 4 at 3.22 Å) and 6 Ti (2 at 2.68 and 4 at 2.72 Å)", "Mo2": "6 Mo (2 at 2.58 to 2.63 and 4 at 3.17 to 3.33 Å) and 8 Ti (6 at 2.72 to 2.79 and 2 at 3.16 Å)", "Mo3": "7 Mo (1 at 2.63, 3 at 2.67 and 3 at 3.22 Å) and 7 Ti at 2.79 to 3.15 Å"}, "lowest_mixture_of_other_formulas": [{"formula": "TiMo2", "space_group": "I4/mmm", "share_of_atoms": 0.583, "formation_energy_eV_per_atom": -0.147, "structure_is_from": "OQMD"}, {"formula": "Ti3Mo2", "space_group": "R-3m", "share_of_atoms": 0.417, "formation_energy_eV_per_atom": -0.101, "structure_is_by_analogy": true}], "energy_above_that_mixture_meV_per_atom": 7}, "notes_on_the_results": {"notes": ["The relaxed crystal is itself among the listed phases, one built by analogy with a form of V₄Mo₅.", "No lower state came from starting with parallel or opposed spins."]}, "run_times": {"relaxation_and_ground_state": ["The learned potential PET-MAD, first guess at the structure, which DFT may not use (9 atoms): 11 s on 4 vCPUs (AMD EPYC).", "r²SCAN single point, 3 runs (9 atoms): from 12 s (240 k-points, light settings) to 13 s (60 k-points, spin-polarised) on 4 vCPUs (AMD EPYC), summing to 37 s.", "r²SCAN single point, 18 runs: from 9 s (9 atoms, 240 k-points, spin-polarised, light settings) to 26 s (18 atoms, 128 k-points, spin-polarised, light settings) on 16 vCPUs (AMD EPYC), summing to 3.9 min.", "r²SCAN relaxation (9 atoms, 288 k-points, 6 steps): 12 s on 16 vCPUs (AMD EPYC).", "r²SCAN single point with band energies (9 atoms, 324 k-points, bands at 414 k-points): 14 s on 16 vCPUs (AMD EPYC).", "Together these used 73 vCPU-minutes."]}}